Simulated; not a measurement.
{"subject": "A step of wet etching: the Si–O bond of Si(OH)₃–OCH₃, attacked in water by OH⁻, with 3 further water molecules", "context": "The cluster is a free molecule that stands for one site of deposited SiO₂, with no lattice to hold it. The etchant is met in TMAH, KOH and ammonia baths. Clusters and etchants are crossed systematically, so this needn't be a workable etch, and one step's rate isn't a film's etch rate.", "cluster_smiles": "C[O:2][Si:1](O)(O)O", "etchant_smiles": "[OH-:3]", "numbered_atoms": "1 is the centre, 2 leaves it, and 3 or an atom like it attacks. Protons on N, O, S and halogens are free to move, so the names are of the starting forms.", "total_charge": -1, "method": {"search": "A learned potential (OrbMol-v2), with a correction for the solvent that we fitted to DFT, searched at random for the complexes, intermediates and saddles, with protons passing directly or by way of the other molecules. It kept only paths on which the named etchant breaks the named bond, though a water may bind the centre too, and which leave the cluster's other bonds whole. So an attack by another of the molecules, on another bond or on a capping group may be faster. Most of that search ran on a quicker network that we taught to copy the potential, which then refined the lowest. All structures are closed shells, so no path by way of radicals, or of the solid's own electrons and holes, was searched.", "structures_and_vibrations": "B3LYP-D4 in PySCF, in a C-PCM continuum of water with SMD's radii (but at least 2 Å for metals), then converged the lowest candidates, followed each saddle downhill to both its ends by relaxations in short steps, and gave the vibrations, by differences of its forces. Its basis is def2-SVP on H to F, and def2-TZVP on heavier atoms without the main groups' f functions, with diffuse functions on N, chalcogens and halogens. Every structure, vibration and energy here is from DFT or beyond. ", "energies": "Final energies are single points by PySCF, in the def2-TZVPD basis with density fitting, in SMD's continuum of water at 25 °C, with SMD18's radii for Br and I and at least 2 Å for each metal. Elements past Kr have def2's scalar-relativistic core potentials, and there is no other relativity, no spin–orbit coupling and no counterpoise correction. The second continuum is C-PCM, with 1.2 times the van der Waals radii (1.32 Å for H, and at least 2.4 Å for metals) and no surface tensions. The values in a vacuum are on the same structures. There most ions with two or more negative charges don't bind their last electrons, which only the basis holds in. CCSD(T) is a composite estimate of its basis limit in a vacuum, with ωB97M-V's solvation energy added: Hartree–Fock in quadruple zeta, MP2's correlation extrapolated from triple and quadruple zeta (both by PySCF), and Psi4's DLPNO-CCSD(T) less its local MP2 in triple zeta, with its normal cut-offs, but for a tight one on pairs and looser ones on triples. The bases are jun-cc-pV(n+d)Z for H, B to F and Al to Cl, cc-pwCVnZ for the d block, and aug-cc-pwCVnZ less its highest diffuse shell for the heavier p block, with core potentials from Cu on. The d block's outer cores and the heavier p block's d shells are correlated, and other cores are frozen. On 14 small reactions of ours, the local approximation was 0.014 eV (0.6% of their mean size) from canonical CCSD(T) on average, and at most 0.04 eV (3%), and bound every complex a little too weakly.", "charges_and_bond_orders": "Charges, Wiberg's bond orders (both in intrinsic atomic orbitals) and frontier levels are ωB97M-V's in SMD. Atoms are numbered by their lines in that point's own structure, and angles are in degrees.", "free_energies": "A free energy adds to each method's energy the zero-point and thermal terms of a rigid rotor and harmonic oscillator, with Grimme's free-rotor entropy for soft modes, at 1 mol/L. Each state is the lowest arrangement that was found for it, with no symmetry number or entropy of conformers, so values are for one bond. Changes of conformer and of hydrogen bonds, the moves of protons away from an intermediate's centre or within the reactants' and products' complexes, and a metal's uptake of water are all taken to be fast.", "barriers_and_rates": "The barrier is the largest rise in free energy along the path, from the separate reactants, their complex, or any intermediate that is reached before that rise's top. B3LYP-D4, with estimated thermal terms, judges which minima off the path are so reached. But where such a minimum seemed deep enough to raise the barrier, and its way in lay within about 30 kJ/mol of that top, ωB97M-V at 25 °C settles it for all methods. Every method's barrier is along the path that is lowest by ωB97M-V, which needn't be its own lowest. Rates are Eyring's, with no tunnelling or recrossing. The continuum is that of pure water at 25 °C at every temperature, which is a rough stand-in for a hot or concentrated bath, and its own entropy is counted in the energy. Bringing molecules together costs a gas's entropy here, so a barrier from the separate reactants probably grows too fast with temperature, by roughly 15 kJ/mol in 100 K, and these rates give no reliable activation energy."}, "known_errors": "These calculations missed their check against measurements, in every method. On 31 measured rates of molecules in water, ωB97M-V's barriers are 13 kJ/mol (17%) off on average, which is over a hundredfold in rate. It orders 49 of 53 clearly different pairs of molecules' rates rightly, but its differences are about as far off as the measured ones are large. Against 19 etch rates of Si, Ge and their compounds, each taken as one site's barrier, it's 27 kJ/mol (30%) off, and orders only 16 of 21 clear pairs rightly, so it doesn't predict selectivities. Its 22 activation energies are 30 kJ/mol (51%) too low on average. No molecule tested an oxidation, fluoride's attack on Si, or any bond of Si or Ge but Si–O, and nothing tested HfO₂, ZrO₂, a low-k film or any III–V compound but AlN. For Si–O bonds, ωB97M-V's barriers are 13 kJ/mol (19%) too high on average for four methylsiloxanes with H₃O⁺ and OH⁻, but 30 (30%) too low against six etch rates of silica. Water's own path also runs in such a bath, so a barrier above water's doesn't mean that this etchant slows the step. In our own tests, three new searches in place of the one, with an earlier and less thorough way of following them up, moved 102 barriers by 4 kJ/mol (6%) on average, 13 of them by over 10, and by at most 26. Converging and vibrating the structures again in a triple-zeta basis on every atom moved 21 smaller cases' barriers by 1.2 kJ/mol (1.4%) on average, and by at most 4. The forces leave out the grid's response. Adding it, on a finer grid, moved 34 structures' free energies by 0.3 kJ/mol on average (0.4% of a typical barrier), and by at most 3.", "separate_reactants": {"about": "The zero of every level is the cluster alone at 1 mol/L, and the etchant together with its waters at 1 mol/L, each in the continuum.", "cluster": {"centre": "Si3", "centre's_charge": 1.97, "centre's_neighbours": [{"atoms": "Si3–O2", "group": "O(C), which leaves", "length_ang": 1.628, "bond_order": 0.73, "charge": -0.78, "hydrogen_bonds_accepted": 0}, {"atoms": "Si3–O4", "group": "OH", "length_ang": 1.635, "bond_order": 0.75, "charge": -0.92, "hydrogen_bonds_accepted": 0, "angle_from_the_leaving_atom": 114}, {"atoms": "Si3–O5", "group": "OH", "length_ang": 1.634, "bond_order": 0.75, "charge": -0.92, "hydrogen_bonds_accepted": 0, "angle_from_the_leaving_atom": 108}, {"atoms": "Si3–O6", "group": "OH", "length_ang": 1.634, "bond_order": 0.75, "charge": -0.92, "hydrogen_bonds_accepted": 0, "angle_from_the_leaving_atom": 107}], "highest_filled_eV": -10.908, "lowest_empty_eV": 0.678}, "etchant_with_its_waters": {"molecules": "OH⁻ + 3 H₂O", "highest_filled_eV": -9.85}}, "mechanism": "associative: the centre takes a new group, and the bond breaks afterwards", "lowest_path_found": [{"point": "the reactants' complex", "molecules": "SiCH₅O₄⁻ + 4 H₂O", "free_energy_at_25_C_kJ_per_mol": {"ωB97M-V": -10.3, "PBE0-D3(BJ)": -9.9, "r²SCAN-D4": -15.8, "LC-ωPBE-D3(BJ)": -2.7, "CCSD(T)": -9.0, "ωB97M-V in C-PCM": -12.5}, "energy_without_thermal_terms_by_ωB97M-V_kJ_per_mol": -91.9, "centre": "Si3", "centre's_charge": 1.87, "centre's_neighbours": [{"atoms": "Si3–O2", "group": "O(C), which leaves", "length_ang": 1.675, "bond_order": 0.63, "charge": -0.76, "hydrogen_bonds_accepted": 1}, {"atoms": "Si3–O4", "group": "O", "length_ang": 1.582, "bond_order": 0.99, "charge": -1.09, "hydrogen_bonds_accepted": 2, "angle_from_the_leaving_atom": 108}, {"atoms": "Si3–O5", "group": "OH", "length_ang": 1.659, "bond_order": 0.71, "charge": -0.92, "hydrogen_bonds_accepted": 0, "angle_from_the_leaving_atom": 108}, {"atoms": "Si3–O6", "group": "OH", "length_ang": 1.654, "bond_order": 0.72, "charge": -0.95, "hydrogen_bonds_accepted": 0, "angle_from_the_leaving_atom": 107}]}, {"point": "saddle 1", "what": "Between the two ends of its descents, Si3–O7 forms.", "unstable_mode_per_cm": "177i", "that_mode_mostly_changes": ["Si3–O7"], "free_energy_at_25_C_kJ_per_mol": {"ωB97M-V": 37.3, "PBE0-D3(BJ)": 42.0, "r²SCAN-D4": 32.4, "LC-ωPBE-D3(BJ)": 46.5, "CCSD(T)": 42.0, "ωB97M-V in C-PCM": 33.7}, "energy_without_thermal_terms_by_ωB97M-V_kJ_per_mol": -41.1, "centre": "Si3", "centre's_charge": 1.88, "centre's_neighbours": [{"atoms": "Si3–O2", "group": "O(C), which leaves", "length_ang": 1.674, "bond_order": 0.65, "charge": -0.78, "hydrogen_bonds_accepted": 0}, {"atoms": "Si3–O4", "group": "OH", "length_ang": 1.657, "bond_order": 0.72, "charge": -0.92, "hydrogen_bonds_accepted": 0, "angle_from_the_leaving_atom": 96}, {"atoms": "Si3–O5", "group": "OH", "length_ang": 1.661, "bond_order": 0.72, "charge": -0.92, "hydrogen_bonds_accepted": 0, "angle_from_the_leaving_atom": 99}, {"atoms": "Si3–O6", "group": "OH", "length_ang": 1.642, "bond_order": 0.75, "charge": -0.93, "hydrogen_bonds_accepted": 0, "angle_from_the_leaving_atom": 101}, {"atoms": "Si3–O7", "group": "OH", "length_ang": 2.387, "bond_order": 0.21, "charge": -0.9, "hydrogen_bonds_accepted": 2, "angle_from_the_leaving_atom": 175}]}, {"point": "intermediate 1", "what": "an adduct", "molecules": "SiCH₇O₅⁻ + 3 H₂O", "free_energy_at_25_C_kJ_per_mol": {"ωB97M-V": 4.3, "PBE0-D3(BJ)": 13.9, "r²SCAN-D4": 6.4, "LC-ωPBE-D3(BJ)": 11.2, "CCSD(T)": 3.2, "ωB97M-V in C-PCM": 9.4}, "energy_without_thermal_terms_by_ωB97M-V_kJ_per_mol": -76.5, "centre": "Si3", "centre's_charge": 1.85, "centre's_neighbours": [{"atoms": "Si3–O2", "group": "O(C), which leaves", "length_ang": 1.8, "bond_order": 0.49, "charge": -0.71, "hydrogen_bonds_accepted": 2}, {"atoms": "Si3–O4", "group": "OH", "length_ang": 1.69, "bond_order": 0.68, "charge": -0.93, "hydrogen_bonds_accepted": 0, "angle_from_the_leaving_atom": 89}, {"atoms": "Si3–O5", "group": "OH", "length_ang": 1.703, "bond_order": 0.65, "charge": -0.89, "hydrogen_bonds_accepted": 1, "angle_from_the_leaving_atom": 89}, {"atoms": "Si3–O6", "group": "OH", "length_ang": 1.689, "bond_order": 0.68, "charge": -0.93, "hydrogen_bonds_accepted": 0, "angle_from_the_leaving_atom": 89}, {"atoms": "Si3–O7", "group": "OH", "length_ang": 1.764, "bond_order": 0.58, "charge": -0.97, "hydrogen_bonds_accepted": 0, "angle_from_the_leaving_atom": 178}]}, {"point": "saddle 2", "what": "Between the two ends of its descents, Si3–O2 breaks.", "unstable_mode_per_cm": "130i", "that_mode_mostly_changes": ["O2–Si3"], "free_energy_at_25_C_kJ_per_mol": {"ωB97M-V": 31.4, "PBE0-D3(BJ)": 34.9, "r²SCAN-D4": 23.8, "LC-ωPBE-D3(BJ)": 40.2, "CCSD(T)": 35.2, "ωB97M-V in C-PCM": 32.1}, "energy_without_thermal_terms_by_ωB97M-V_kJ_per_mol": -46.0, "centre": "Si3", "centre's_charge": 1.89, "centre's_neighbours": [{"atoms": "Si3–O2", "group": "O(C), which leaves", "length_ang": 2.402, "bond_order": 0.19, "charge": -0.73, "hydrogen_bonds_accepted": 2}, {"atoms": "Si3–O4", "group": "OH", "length_ang": 1.677, "bond_order": 0.67, "charge": -0.94, "hydrogen_bonds_accepted": 0, "angle_from_the_leaving_atom": 175}, {"atoms": "Si3–O5", "group": "OH", "length_ang": 1.659, "bond_order": 0.72, "charge": -0.92, "hydrogen_bonds_accepted": 0, "angle_from_the_leaving_atom": 80}, {"atoms": "Si3–O6", "group": "OH", "length_ang": 1.655, "bond_order": 0.72, "charge": -0.91, "hydrogen_bonds_accepted": 0, "angle_from_the_leaving_atom": 81}, {"atoms": "Si3–O7", "group": "OH", "length_ang": 1.642, "bond_order": 0.75, "charge": -0.93, "hydrogen_bonds_accepted": 0, "angle_from_the_leaving_atom": 84}]}, {"point": "the products' complex", "molecules": "SiH₃O₄⁻ + CH₄O + 3 H₂O", "free_energy_at_25_C_kJ_per_mol": {"ωB97M-V": -11.6, "PBE0-D3(BJ)": -15.4, "r²SCAN-D4": -18.5, "LC-ωPBE-D3(BJ)": -6.9, "CCSD(T)": -11.8, "ωB97M-V in C-PCM": -14.7}, "energy_without_thermal_terms_by_ωB97M-V_kJ_per_mol": -87.5, "centre": "Si3", "centre's_charge": 1.88, "centre's_neighbours": [{"atoms": "Si3–O2", "group": "OH(C), which leaves", "length_ang": 3.588, "bond_order": 0, "charge": -0.65, "hydrogen_bonds_accepted": 1}, {"atoms": "Si3–O4", "group": "OH", "length_ang": 1.653, "bond_order": 0.72, "charge": -0.95, "hydrogen_bonds_accepted": 0}, {"atoms": "Si3–O5", "group": "O", "length_ang": 1.589, "bond_order": 0.94, "charge": -1.09, "hydrogen_bonds_accepted": 2}, {"atoms": "Si3–O6", "group": "OH", "length_ang": 1.674, "bond_order": 0.68, "charge": -0.94, "hydrogen_bonds_accepted": 0}, {"atoms": "Si3–O7", "group": "OH", "length_ang": 1.653, "bond_order": 0.72, "charge": -0.96, "hydrogen_bonds_accepted": 0}]}], "barrier": {"at_25_C_kJ_per_mol": {"ωB97M-V": 47.6, "PBE0-D3(BJ)": 51.9, "r²SCAN-D4": 48.1, "LC-ωPBE-D3(BJ)": 49.2, "CCSD(T)": 51.0, "ωB97M-V in C-PCM": 46.2}, "range_over_the_methods_kJ_per_mol": 5.7, "that_range_as_percent_of_ωB97M-V's_barrier": 12, "by_ωB97M-V_it_runs": "from the reactants' complex to saddle 1", "its_parts_by_ωB97M-V_kJ_per_mol": {"energy_in_a_vacuum": 48.7, "the_continuum": 2.1, "zero_point_energy": -5.4, "thermal_enthalpy": -1.9, "minus_T_times_entropy": 4.0}, "the_same_rise_by_the_structures'_B3LYP-D4_kJ_per_mol": 63.2}, "rates": [{"celsius": 25, "barrier_by_ωB97M-V_kJ_per_mol": 47.6, "log10_of_the_rate_per_second_with_1_mol_per_L_of_etchant": {"ωB97M-V": 4.5, "PBE0-D3(BJ)": 3.7, "r²SCAN-D4": 4.4, "LC-ωPBE-D3(BJ)": 4.2, "CCSD(T)": 3.9, "ωB97M-V in C-PCM": 4.7}, "log10_of_the_dilute_rate_constant_from_the_separate_reactants_by_ωB97M-V_L_per_mol_s": 6.3}, {"celsius": 80, "barrier_by_ωB97M-V_kJ_per_mol": 49.1, "log10_of_the_rate_per_second_with_1_mol_per_L_of_etchant": {"ωB97M-V": 5.6, "PBE0-D3(BJ)": 4.9, "r²SCAN-D4": 5.6, "LC-ωPBE-D3(BJ)": 4.2, "CCSD(T)": 4.9, "ωB97M-V in C-PCM": 5.9}}], "net_reaction": {"about": "That bond's reaction with the neutral reagent, between separate molecules in the continuum with no explicit water, each at 1 mol/L but for water, which is pure. Against eight measured equilibria, ωB97M-V's net reactions are 28 kJ/mol (109%) too favourable for the four in which HF replaces a borate's OH, and 6 (47%) off on average for the rest.", "smiles": "CO[Si](O)(O)O + O >> CO + O[Si](O)(O)O", "free_energy_at_25_C_kJ_per_mol": {"ωB97M-V": -9.3, "PBE0-D3(BJ)": -10.3, "r²SCAN-D4": -10.4, "LC-ωPBE-D3(BJ)": -9.3, "CCSD(T)": -8.4, "ωB97M-V in C-PCM": -9.3}, "energy_without_thermal_terms_by_ωB97M-V_kJ_per_mol": 1.3}, "starts_in_the_search": 9935, "series": ["Si(OH)₃ bound to a precursor's leftover group, in which what changes is the group that leaves", "Si(OH)₃–OCH₃ with each etchant"], "structures_ang": {"the separate cluster": ["C 0.261 1.029 1.605", "O 0.494 -0.170 0.859", "Si -0.060 -0.488 -0.638", "O -1.689 -0.574 -0.744", "O 0.528 -1.945 -1.089", "O 0.415 0.753 -1.590", "H 0.673 1.904 1.078", "H -0.818 1.183 1.771", "H 0.762 0.927 2.577", "H -2.152 -1.304 -0.304", "H 1.480 -2.113 -1.018", "H 0.107 0.798 -2.508"], "the reactants' complex": ["C -2.915 -0.248 -0.024", "O -1.568 -0.380 0.432", "Si -0.397 -1.252 -0.390", "O 0.926 -1.247 0.476", "O -1.027 -2.744 -0.752", "O -0.264 -0.601 -1.904", "O -0.337 2.093 0.941", "O 1.064 1.821 -1.494", "O 1.335 0.454 2.451", "O 2.996 0.035 -0.550", "H -3.408 -1.232 -0.088", "H -3.464 0.377 0.695", "H -2.954 0.233 -1.015", "H -0.904 1.310 0.763", "H -1.103 -3.370 -0.018", "H 0.158 0.291 -1.908", "H 0.335 1.712 1.553", "H 0.596 2.038 -0.654", "H 1.853 1.308 -1.202", "H 2.238 -0.520 -0.185", "H 2.286 0.635 2.428", "H 3.372 -0.490 -1.272", "H 1.181 -0.223 1.720"], "saddle 1": ["C -1.952 2.521 1.718", "O -1.027 2.554 0.644", "Si -0.449 1.189 -0.132", "O 0.540 2.003 -1.182", "O -1.883 0.563 -0.688", "O 0.249 0.400 1.128", "O 0.374 -0.647 -1.418", "O 1.548 -2.094 1.244", "O 2.893 -1.046 -0.970", "O -0.478 -2.912 -0.489", "H -2.147 3.553 2.048", "H -1.556 1.950 2.576", "H -2.912 2.067 1.414", "H 1.033 1.384 -1.743", "H -1.744 -0.275 -1.155", "H 0.664 -0.486 1.042", "H -0.205 -2.019 -0.902", "H 0.840 -2.556 0.738", "H 2.184 -1.816 0.546", "H 1.923 -0.839 -1.211", "H 3.291 -0.190 -0.755", "H 0.160 -0.548 -2.358", "H -1.349 -2.756 -0.096"], "intermediate 1": ["C 0.747 -0.695 -1.550", "O 0.450 0.111 -0.420", "Si -1.231 0.596 0.004", "O -0.621 1.339 1.393", "O -1.659 -1.052 0.075", "O -1.345 1.398 -1.478", "O -2.861 1.128 0.417", "O 2.135 2.236 -0.612", "O -0.123 -2.730 1.666", "O 2.027 -0.885 1.528", "H 1.842 -0.762 -1.660", "H 0.348 -1.716 -1.431", "H 0.332 -0.262 -2.475", "H 0.334 1.248 1.513", "H -2.602 -1.169 0.257", "H -2.202 1.834 -1.587", "H -3.062 1.058 1.360", "H 1.491 1.484 -0.542", "H 1.680 2.894 -1.158", "H 0.708 -2.211 1.711", "H -0.700 -2.170 1.096", "H 1.475 -0.486 0.802", "H 2.836 -1.187 1.091"], "saddle 2": ["C 1.164 0.893 -1.507", "O 0.349 0.190 -0.600", "Si 0.059 1.026 1.633", "O -0.088 1.749 3.140", "O 1.680 0.675 1.660", "O -0.495 2.332 0.781", "O -0.953 -0.256 1.795", "O 1.102 -2.271 -0.458", "O -1.962 -0.210 -1.658", "O -1.619 -2.385 0.048", "H 0.726 1.871 -1.797", "H 2.170 1.105 -1.091", "H 1.315 0.322 -2.445", "H 0.223 1.219 3.886", "H 1.958 0.168 0.883", "H -0.579 2.154 -0.167", "H -1.081 -0.934 1.097", "H 1.396 -2.529 -1.344", "H 0.845 -1.281 -0.533", "H -2.576 0.436 -1.278", "H -1.051 0.003 -1.237", "H -1.907 -1.728 -0.627", "H -0.675 -2.549 -0.180"], "the products' complex": ["C 0.772 -2.929 0.191", "O 0.699 -2.011 1.273", "Si 0.384 1.291 -0.095", "O -0.356 2.766 -0.189", "O -0.528 0.111 0.454", "O 0.900 0.855 -1.626", "O 1.710 1.639 0.829", "O -2.884 2.563 -1.273", "O -3.021 0.032 -0.278", "O 2.988 -0.649 1.671", "H -0.233 -3.269 -0.116", "H 1.352 -3.807 0.512", "H 1.273 -2.482 -0.687", "H -1.248 2.765 -0.613", "H 0.185 -1.190 0.964", "H 1.469 1.494 -2.080", "H 2.237 0.858 1.127", "H -2.877 2.506 -2.240", "H -3.039 1.633 -0.960", "H -2.056 0.032 0.039", "H -3.558 -0.010 0.527", "H 3.637 -0.960 1.023", "H 2.194 -1.239 1.548"]}, "run_times": ["search by a learned potential (OrbMol-v2) plus a model of solvation, 3 runs (11 to 23 atoms): 44 to 1,446 s each on 16 vCPUs (AMD EPYC).", "convergence of saddles, with the descents to their ends, by B3LYP-D4 in C-PCM water, in PySCF, 2 runs (23 atoms): 312 to 349 s each on 8 vCPUs (AMD EPYC).", "relaxation of the lowest candidates by B3LYP-D4 in C-PCM water, in PySCF, 3 runs (23 atoms): 222 to 540 s each on 8 vCPUs (AMD EPYC, Intel Xeon).", "vibrations by B3LYP-D4 in C-PCM water, in PySCF, 5 runs (23 atoms): 411 to 560 s each on 16 vCPUs (AMD EPYC, Intel Xeon).", "relaxation of the lowest candidates by B3LYP-D4 in C-PCM water, in PySCF, 5 runs (3 to 12 atoms): 15 to 115 s each on 4 vCPUs (AMD EPYC, Intel Xeon).", "vibrations by B3LYP-D4 in C-PCM water, in PySCF, 5 runs (3 to 12 atoms): 7 to 253 s each on 4 vCPUs (AMD EPYC, Intel Xeon).", "search by a learned potential (OrbMol-v2) plus a model of solvation, 3 runs (3 to 9 atoms): 10 to 208 s each on 4 vCPUs (AMD EPYC).", "def2-TZVPD single points in PySCF, in four functionals in SMD water, and in ωB97M-V also in C-PCM and a vacuum, 10 runs (3 to 23 atoms): 18 to 638 s each on 4 vCPUs (AMD EPYC, Intel Xeon)."]}